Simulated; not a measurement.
{"material": "Tl(0001) on MoC(10−11) (tungsten carbide structure)", "family": "metal films on conducting carbides and nitrides", "design": {"metal": "Tl(0001)", "substrate": "MoC(10-11)"}, "interface": "Tl(0001) on MoC(10−11) (tungsten carbide structure)", "metal_structure": "hcp", "model": "A clean film on a clean face, at 0 K. It is strained to a common cell with at least six of its atoms to a layer, and never to a smaller one or a multiple of that, even where the two lattices match, so it usually meets the face at many different sites. The work of adhesion is the work to part them, or twice the metal's surface energy if that is less. The contact angle follows from it by the Young–Dupré equation.", "method": "r²SCAN+rVV10 with PAW at 450 eV, in the DFT code. The learned potential PET-MAD searched for the face's reconstruction and the film's placing, and DFT relaxed the lowest that it found, with the ceramic's lower half held and the film's outer layers rigid. There is no dipole correction. Each material's crystal and surface energy, and an insulator's band edges, were calculated once beforehand, and aren't among this design's timed runs.", "check_against_measurements": {"summary": "The work of adhesion was compared with published wetting, mostly read at second hand (Samsonov 1980, Xiao 1996, Nicholas 1998, Frage 2002, and others). Nearly all is of liquid drops, whose works were divided by 0.78, the median ratio of the liquids' measured tensions to the calculated surface energies. Only six pairs on these crystals were scored, too few for a verdict. Changes between Ag, Cu, Co and Ni on TiN were 0.89 J/m² off, against 1.68 for predicting none. The one change of substrate was 2.7 J/m² off, against a single doubtful angle for Co on ZrN, so the least change is supported only for a change of metal. On TiN and TiC, Ag, Cu, Co and Sn came out 0.5 to 1.2 J/m² too high. Pairs that reacted in the laboratory or were disputed were left out, though some are allowed here, such as Co on TiC. The angle was not scored, and the height is unchecked. Those six are all on the rock salt structure. Two that were found later, Cu on Mo₂C and Ag on Ti₂SnC, were missed by 0.1 and 0.2 J/m². The second was calculated to wet fully, so its value is just twice silver's surface energy. The other structures are unchecked, as are films of Sb, Bi and compounds.", "properties": {"work of adhesion": {"bar": "missed, with an error in a change of 1.30 J/m² where at most 0.45 was allowed, on 4 independent changes where 8 were needed", "least_change_taken_as_resolved": "1.5 J/m²"}}}, "known_limit": "The work to part is the strained film's, while the metal's surface energy is the unstrained one. The contact angle, the cap on the work of adhesion and any interface energy therefore mix the two, and may be biased where the strain changes the film's area by over 5%, as it does in this cell. The size of that bias wasn't calculated.", "work_of_adhesion_J_per_m2": 0.94, "work_to_part_J_per_m2": 1.73, "work_to_part_before_sides_relax_J_per_m2": 1.86, "work_to_part_by_PET_MAD_J_per_m2": 1.28, "given_back_as_sides_relax_J_per_m2": {"film": 0.08, "ceramic": 0.04}, "contact_angle_degrees": 0, "metal_surface_energy_J_per_m2": 0.47, "ceramic_surface_energy_mean_of_both_faces_J_per_m2": 3.87, "first_layer_above_highest_ceramic_atom_angstrom": 2.56, "first_layer_to_nearest_ceramic_atom": {"Tl–C": {"least_angstrom": 2.82, "mean_angstrom": 3.13, "film_atoms": 9, "film_atoms_near_the_least": 5, "near_means_within_angstrom": 0.35}, "Tl–Mo": {"least_angstrom": 2.87, "mean_angstrom": 2.96, "film_atoms": 9, "film_atoms_near_the_least": 9, "near_means_within_angstrom": 0.35}}, "in_the_top_angstrom_of_a_cell_of_the_bare_face": "1 Mo and 1 C", "area_angstrom2": 87.8, "film_principal_strains": [-0.038, -0.0383], "angle_as_laid_between_film_shortest_in_plane_bond_and_face_shortest_repeat_degrees": 30.0, "k_mesh": [5, 2, 1], "crystals": ["MoC is indexed in P-6m2, with a = 2.906 Å, c = 2.815 Å, as DFT relaxed it. It started from the Materials Project's entry mp-2305, which PET-MAD relaxed first."], "structure_relaxed_by_PET_MAD": {"cell_angstrom": [[2.087, -5.424, 0.0], [13.052, 8.136, 0.0], [0.0, 0.0, 30.01]], "elements": ["C", "C", "C", "C", "C", "C", "C", "C", "Mo", "Mo", "Mo", "Mo", "Mo", "Mo", "Mo", "Mo", "C", "C", "C", "C", "C", "C", "C", "C", "Mo", "Mo", "Mo", "Mo", "Mo", "Mo", "Mo", "Mo", "C", "C", "C", "C", "C", "C", "C", "C", "Mo", "Mo", "Mo", "Mo", "Mo", "Mo", "Mo", "Mo", "C", "C", "C", "C", "C", "C", "C", "C", "Mo", "Mo", "Mo", "Mo", "Mo", "Mo", "Mo", "Mo", "C", "C", "C", "C", "C", "C", "C", "C", "Mo", "Mo", "Mo", "Mo", "Mo", "Mo", "Mo", "Mo", "Tl", "Tl", "Tl", "Tl", "Tl", "Tl", "Tl", "Tl", "Tl", "Tl", "Tl", "Tl", "Tl", "Tl", "Tl", "Tl", "Tl", "Tl", "Tl", "Tl", "Tl", "Tl", "Tl", "Tl", "Tl", "Tl", "Tl", "Tl", "Tl", "Tl", "Tl", "Tl", "Tl", "Tl", "Tl", "Tl"], "positions_angstrom": [[2.048, -2.326, 5.5], [11.054, 5.81, 5.5], [5.05, 0.386, 5.5], [1.004, 0.386, 5.5], [12.098, 3.098, 5.5], [8.052, 3.098, 5.5], [6.094, -2.326, 5.5], [9.096, 0.386, 5.5], [4.216, -1.492, 5.746], [13.222, 6.644, 5.746], [7.218, 1.22, 5.746], [3.172, 1.22, 5.746], [14.266, 3.932, 5.746], [10.22, 3.932, 5.746], [8.261, -1.492, 5.746], [11.263, 1.22, 5.746], [3.222, -0.317, 7.317], [14.316, 2.395, 7.317], [6.224, 2.395, 7.317], [4.266, -3.03, 7.317], [13.272, 5.107, 7.317], [9.226, 5.107, 7.317], [7.268, -0.317, 7.317], [10.27, 2.395, 7.317], [2.222, -2.259, 7.6], [11.228, 5.877, 7.6], [5.224, 0.453, 7.6], [1.178, 0.453, 7.6], [12.272, 3.165, 7.6], [8.226, 3.165, 7.6], [6.267, -2.259, 7.6], [9.269, 0.453, 7.6], [1.237, -1.081, 9.179], [12.33, 1.631, 9.179], [4.239, 1.631, 9.179], [2.28, -3.793, 9.179], [11.287, 4.343, 9.179], [7.241, 4.343, 9.179], [5.283, -1.081, 9.179], [8.285, 1.631, 9.179], [3.277, -0.295, 9.49], [14.369, 2.417, 9.491], [6.278, 2.416, 9.492], [4.32, -3.008, 9.491], [13.327, 5.127, 9.49], [9.28, 5.129, 9.491], [7.322, -0.296, 9.492], [10.324, 2.415, 9.492], [3.35, -1.826, 11.068], [12.356, 6.31, 11.068], [6.35, 0.889, 11.074], [2.306, 0.89, 11.072], [13.401, 3.599, 11.075], [9.353, 3.601, 11.073], [7.397, -1.827, 11.072], [10.398, 0.886, 11.077], [1.322, -1.048, 11.381], [12.41, 1.662, 11.388], [4.316, 1.666, 11.389], [2.36, -3.763, 11.387], [11.369, 4.377, 11.385], [7.323, 4.372, 11.389], [5.365, -1.049, 11.386], [8.365, 1.665, 11.39], [1.367, -2.58, 12.893], [10.383, 5.547, 12.896], [4.373, 0.122, 12.896], [0.341, 0.136, 12.894], [11.438, 2.839, 12.898], [7.38, 2.846, 12.9], [5.429, -2.583, 12.9], [8.424, 0.137, 12.902], [3.416, -1.831, 13.189], [12.411, 6.37, 13.185], [6.392, 0.93, 13.201], [2.367, 0.886, 13.207], [13.443, 3.634, 13.208], [9.432, 3.592, 13.197], [7.446, -1.776, 13.2], [10.454, 0.888, 13.209], [7.034, -5.928, 15.579], [4.253, -3.674, 15.978], [8.113, 0.799, 15.692], [7.413, -2.776, 15.919], [11.187, 2.043, 15.856], [10.411, -1.296, 15.797], [14.333, 3.053, 15.946], [13.634, -0.311, 15.631], [16.81, 1.078, 15.571], [5.802, -2.688, 18.798], [5.287, -6.009, 18.731], [8.945, -1.495, 18.709], [8.402, -4.813, 18.762], [12.093, -0.28, 18.653], [11.527, -3.616, 18.88], [15.214, 0.937, 18.645], [12.561, 3.033, 18.854], [15.696, 4.248, 18.848], [7.102, -6.451, 21.751], [4.492, -4.342, 21.751], [8.147, 0.179, 21.751], [7.624, -3.136, 21.751], [11.279, 1.384, 21.751], [10.757, -1.931, 21.751], [14.412, 2.589, 21.751], [13.889, -0.726, 21.751], [17.022, 0.48, 21.751], [5.71, -2.835, 24.51], [5.188, -6.15, 24.51], [8.843, -1.63, 24.51], [8.32, -4.944, 24.51], [11.975, -0.424, 24.51], [11.452, -3.739, 24.51], [15.107, 0.781, 24.51], [12.498, 2.891, 24.51], [15.63, 4.096, 24.51]]}, "structure_relaxed_by_DFT": {"cell_angstrom": [[2.087, -5.424, 0.0], [13.052, 8.136, 0.0], [0.0, 0.0, 30.01]], "elements": ["C", "C", "C", "C", "C", "C", "C", "C", "Mo", "Mo", "Mo", "Mo", "Mo", "Mo", "Mo", "Mo", "C", "C", "C", "C", "C", "C", "C", "C", "Mo", "Mo", "Mo", "Mo", "Mo", "Mo", "Mo", "Mo", "C", "C", "C", "C", "C", "C", "C", "C", "Mo", "Mo", "Mo", "Mo", "Mo", "Mo", "Mo", "Mo", "C", "C", "C", "C", "C", "C", "C", "C", "Mo", "Mo", "Mo", "Mo", "Mo", "Mo", "Mo", "Mo", "C", "C", "C", "C", "C", "C", "C", "C", "Mo", "Mo", "Mo", "Mo", "Mo", "Mo", "Mo", "Mo", "Tl", "Tl", "Tl", "Tl", "Tl", "Tl", "Tl", "Tl", "Tl", "Tl", "Tl", "Tl", "Tl", "Tl", "Tl", "Tl", "Tl", "Tl", "Tl", "Tl", "Tl", "Tl", "Tl", "Tl", "Tl", "Tl", "Tl", "Tl", "Tl", "Tl", "Tl", "Tl", "Tl", "Tl", "Tl", "Tl"], "positions_angstrom": [[2.048, -2.326, 5.5], [11.054, 5.81, 5.5], [5.05, 0.386, 5.5], [1.004, 0.386, 5.5], [12.098, 3.098, 5.5], [8.052, 3.098, 5.5], [6.094, -2.326, 5.5], [9.096, 0.386, 5.5], [4.216, -1.492, 5.746], [13.222, 6.644, 5.746], [7.218, 1.22, 5.746], [3.172, 1.22, 5.746], [14.266, 3.932, 5.746], [10.22, 3.932, 5.746], [8.261, -1.492, 5.746], [11.263, 1.22, 5.746], [3.222, -0.317, 7.317], [14.316, 2.395, 7.317], [6.224, 2.395, 7.317], [4.266, -3.03, 7.317], [13.272, 5.107, 7.317], [9.226, 5.107, 7.317], [7.268, -0.317, 7.317], [10.27, 2.395, 7.317], [2.222, -2.259, 7.6], [11.228, 5.877, 7.6], [5.224, 0.453, 7.6], [1.178, 0.453, 7.6], [12.272, 3.165, 7.6], [8.226, 3.165, 7.6], [6.267, -2.259, 7.6], [9.269, 0.453, 7.6], [1.237, -1.081, 9.179], [12.33, 1.631, 9.179], [4.239, 1.631, 9.179], [2.28, -3.793, 9.179], [11.287, 4.343, 9.179], [7.241, 4.343, 9.179], [5.283, -1.081, 9.179], [8.285, 1.631, 9.179], [3.272, -0.297, 9.488], [14.367, 2.414, 9.489], [6.274, 2.414, 9.489], [4.316, -3.009, 9.489], [13.323, 5.126, 9.489], [9.276, 5.127, 9.489], [7.318, -0.298, 9.49], [10.321, 2.415, 9.489], [3.323, -1.837, 11.073], [12.328, 6.304, 11.076], [6.323, 0.879, 11.078], [2.28, 0.879, 11.073], [13.373, 3.589, 11.076], [9.327, 3.589, 11.07], [7.368, -1.834, 11.074], [10.372, 0.876, 11.075], [1.289, -1.059, 11.366], [12.383, 1.65, 11.371], [4.294, 1.653, 11.371], [2.334, -3.772, 11.371], [11.341, 4.364, 11.369], [7.296, 4.364, 11.367], [5.336, -1.062, 11.366], [8.334, 1.652, 11.366], [1.342, -2.589, 12.894], [10.356, 5.534, 12.897], [4.347, 0.106, 12.887], [0.312, 0.128, 12.889], [11.406, 2.825, 12.887], [7.359, 2.84, 12.893], [5.408, -2.598, 12.894], [8.395, 0.13, 12.89], [3.398, -1.83, 13.184], [12.391, 6.352, 13.184], [6.384, 0.917, 13.195], [2.354, 0.87, 13.179], [13.423, 3.636, 13.182], [9.406, 3.582, 13.178], [7.423, -1.777, 13.18], [10.436, 0.886, 13.188], [7.09, -5.939, 15.558], [4.207, -3.603, 15.941], [8.15, 0.784, 15.673], [7.402, -2.864, 15.886], [11.198, 2.076, 15.818], [10.37, -1.304, 15.764], [14.359, 3.002, 15.905], [13.616, -0.315, 15.651], [16.821, 1.102, 15.568], [5.786, -2.69, 18.741], [5.274, -6.032, 18.708], [8.923, -1.497, 18.652], [8.385, -4.841, 18.75], [12.07, -0.285, 18.663], [11.505, -3.611, 18.846], [15.198, 0.871, 18.639], [12.544, 3.013, 18.823], [15.688, 4.196, 18.798], [7.113, -6.441, 21.678], [4.504, -4.332, 21.678], [8.158, 0.188, 21.678], [7.636, -3.126, 21.678], [11.291, 1.394, 21.678], [10.768, -1.921, 21.678], [14.423, 2.599, 21.678], [13.901, -0.716, 21.678], [17.033, 0.49, 21.678], [5.722, -2.825, 24.437], [5.199, -6.14, 24.437], [8.854, -1.62, 24.437], [8.332, -4.935, 24.437], [11.987, -0.414, 24.437], [11.464, -3.729, 24.437], [15.119, 0.791, 24.437], [12.509, 2.9, 24.437], [15.642, 4.106, 24.437]]}, "work_of_adhesion_is_capped": "The calculated work to part is larger than the metal's own work of cohesion, so the work of adhesion is the latter. The work to part is the interface's, and a margin of under about 0.1 J/m² doesn't settle which would break first.", "run_times": ["search of a film's placings with PET-MAD (116 atoms): 111 s on 16 vCPUs (AMD EPYC).", "r²SCAN+rVV10 relaxation of a slab, 5 runs (36 to 116 atoms): 82 to 487 s each on 16 vCPUs (AMD EPYC, Intel Xeon)."]}